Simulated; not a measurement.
{"formula": "InTaO4", "space_group": "Pbcn", "property": "spin–orbit splittings at the band edges", "method": {"name": "r²SCAN with spin–orbit coupling", "program": "dft", "known_error": "In our tests on 11 semiconductors with no atom heavier than tellurium, r²SCAN's split-off energies were typically 5% under the measured ones (in Carrier and Wei, arXiv:cond-mat/0403409), while its gaps are usually too narrow, and its spin splittings have had only one test against measurement (Sakano et al., arXiv:1205.3005)."}, "notes": ["The bands, and so the gap, were made self-consistent with spin–orbit coupling, with no atom moved.", "The crystal has an inversion, which with time reversal keeps every level twofold, so no band's spins are split.", "Coordinates of k are in the reciprocal axes of the conventional cell.", "The remaining notes are on the crystal's structure and ground state.", "In a wide-gap oxide of Ti, V, Nb, Ta, Mo or W, the gap in r²SCAN is typically 0 to 15% below the measured edge of absorption, by our tests."], "caution": "The crystal's structure or ground state is in some doubt; see the notes after the results.", "values": {"r²SCAN_gap_without_the_coupling_eV": 3.67, "r²SCAN_gap_with_the_coupling_eV": 3.66, "valence_top_at": "near k = (0.33, 0, 0)", "conduction_bottom_at": "Γ", "valence_spin_splitting_meV": 0, "valence_spin_splitting_coefficient_α_eV_Å": 0, "conduction_spin_splitting_meV": 0, "conduction_spin_splitting_coefficient_α_eV_Å": 0}, "structure": {"cell": {"a": 4.559, "b": 12.374, "c": 5.072}, "sites": [["In", "4c", 0, 0.0704, 0.25], ["Ta", "4c", 0, 0.3246, 0.25], ["O", "8d", 0.2377, 0.1995, 0.0624], ["O", "8d", 0.2438, 0.4335, 0.097]], "relaxed_in": "r²SCAN", "starting_structure": "a guess, made by putting other elements into another crystal's structure, and relaxing or resizing it with learned potentials"}, "ground_state": {"method": "r²SCAN", "program": "dft", "energy_above_hull_meV_per_atom": 100, "magnetic_order": "none"}, "notes_on_the_results": {"notes": ["Without the coupling, neither edge is a threefold level that lies clear of the other bands, so no split-off energy is given.", "The remaining notes are on the crystal's structure and ground state.", "The crystal lies 100 meV per atom above another structure of this formula, a measured one (COD 4329321) in space group P2/c."]}, "run_times": {"this_property": ["r²SCAN+SOC single point with band energies (24 atoms, 32 k-points, with a search for the band edges over many further k-points): 15 s on 16 vCPUs (AMD EPYC)."]}}